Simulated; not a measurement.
{"title": "A matched pair for the selective deposition of Mo: MoOF₄, with no inhibitor, on Cu(111) and on SiO₂", "precursor": "MoOF₄ [tetrafluorooxomolybdenum]", "co-reactant": "H₂ [hydrogen]", "series": ["Selective deposition: MoOF₄ [tetrafluorooxomolybdenum], with no inhibitor, on two surfaces. The first is each member in turn, and the second is amorphous SiO₂ with 4.1 OH per nm²", "Selective deposition: each precursor, with no inhibitor, on two surfaces. The first is bare Cu(111), and the second is amorphous SiO₂ with 4.1 OH per nm²"], "method": "Plane-wave PAW DFT, on periodic slabs. Learned potentials quenched any glass and proposed the poses and paths, and r²SCAN+rVV10 refined the lowest, so it gives the structures, bond lengths and charges. The other functionals' energies are single points on those structures, with hybrids only where the slab has a gap. A lower pose or path may exist, and only a few sorts of first reaction were searched.", "known_errors": "Such calculations failed our test of whether they predict a measured selectivity. A kinetic rule, which we fixed beforehand, turned their energies into a call of growth on one surface, on the other, or with no selectivity. It was right for 22 of 50 published cases (44%), where always saying “no selectivity” is right for 25. Of the 25 selective cases it got 6 and had 3 backwards, and it called 9 of the other 25 selective. Where all the functionals agreed it was right for 19 of 38. On 24 further cases it got 11, as does that same guess. This tests the slabs, the energies and that rule together, and says nothing of any one energy's accuracy. The simpler comparisons of rates that are given here weren't tested themselves, and neither they nor the methods' agreement should be read as a forecast of whether or where a film grows. Each surface is one small, ideal patch, which is taken to stay as it is. A rate is that of the most reactive site that was found, however scarce, so a face with few such sites can seem as reactive as one with many. Steps, grain boundaries, dirt, later reactions, the precursor's decomposition in the gas and the growth of nuclei are left out, so a ratio of first steps' rates isn't a film's selectivity. This method's transition states missed our check against measurements: r²SCAN+rVV10 put 18 of 19, mostly of small molecules on silicon and metals, lower against the gas than experiments do, and was off by 0.38 eV on average (76% of their mean size, or 3.7 decades in a rate at 250 °C), and rev-vdW-DF2 by 0.30 eV (59%). A second check judged r²SCAN+rVV10's mean errors by pass marks that we fixed beforehand. Its measurements are mostly of small molecules, and its desorptions mostly of weakly bound ones, near 200 K. The 55 free-energy barriers to desorption from metals were 22% off, mostly too high, which passes, but is no better than guessing one value for all (rev-vdW-DF2 was 30% off, mostly too low, and misses). Without Au and Ag r²SCAN+rVV10's error is 32%, which would miss. The 31 on bare oxides and graphite were 18% off, which passes (rev-vdW-DF2 was 29% off, and misses). The 20 prefactors of desorption were 1.5 decades off, mostly too high, which only just passes, but is no better than guessing one value for all. The 16 free-energy barriers to a first reaction on metals were 26% off, mostly too low, which misses (rev-vdW-DF2 was 26% off, mostly too low, and misses). The 14 free-energy barriers to a layer's decomposition on metals were 51% off, mostly too high, which misses, and is no better than guessing one value for all (rev-vdW-DF2 was 50% off, and misses). The worst was four times too high, in a perfect layer that left its fragments no free site, and 3 more layers gave no value. The 10 chances that a precursor reacts at a collision were 4.2 decades off, too high in 8, which misses, and is no better than guessing one value for all (rev-vdW-DF2 was 4.0 decades off, too high in 8, and misses). About half of those references are our estimates from the dose that saturates a face, whereas the calculation is for its best site. The 12 chances that H₂ or CH₄ reacts at a collision with a metal were 1.6 decades off, too high in 12, which passes (rev-vdW-DF2 was 1.0 decades off, too high in 10, and passes). The 43 full layers' densities were 27% off, which misses. On metals the outcome was right for 42 of 43 molecules that react on heating, and 18 of 27 that leave whole, which misses. Another 5 of its slowest cases hadn't ended. No rate was checked for a precursor of Mo, Ru or Hf, on a native oxide, or for any precursor on a layer. The SiO₂ slab isn't in its lowest form. The values here count from the slab as it was prepared, unless they say otherwise.", "definitions": "Energies are electronic ones, in eV, with no zero-point term. A binding energy, a top and a reaction energy count from the surface and the molecule apart, and are negative where they lie lower. A reaction's top is its highest saddle, or what stands in for one, and its products may lie higher still. Its barrier is that top above the whole molecule's bound state, as it's given. No barrier was searched between that state and the gas or a path's start, so the desorption barrier is taken as the binding's size. A reaction's values are those of the site where its path was followed, and its product may lie lower at another. A table of the fastest reaction's rates takes each method's own fastest at each temperature. A star marks what is bound to the surface, and ·H a molecule or ligand that has taken up a hydrogen.", "rates": {"about": "Rates are by transition-state theory, from each named method's energies on r²SCAN+rVV10's structures, with a value for each temperature. The spread is the range of the methods' logarithms. rev-vdW-DF2 and optB88-vdW are close kin, so their agreement shows little. Gases are ideal, with their translation, rigid rotation, symmetry number and spin. Calculated vibrations are r²SCAN+rVV10's harmonic ones, of the whole molecule and of the surface's light atoms that it engages. A small imaginary one counts as real, and any under 50 cm⁻¹ is raised to that. Estimated vibrations come from a rule of ours, which turns a gas's rigid motions into soft vibrations and is fitted to calculated ones, so their prefactors are only typical ones. On 919 calculated states, most of them outside that fit, it misses the free energy's thermal part by 12% on average (about 13-fold in a rate at 280 °C), and by far more with bulky ligands, so it's shifted to match a like calculated state where there is one. Where H₂ meets a precursor's fragment, the estimate for a top or an added product is instead the median of the like calculated ones, which misses those by 7% on average. Every site is taken to cover 0.2 nm², to match the calculated one, to ignore its neighbours and to trap each molecule that strikes it while it's empty. Desorption follows from that by detailed balance. “At once” marks a constant over kT/h, about 10¹³ s⁻¹, where this theory fails and no spread is given. A reaction's rate is how fast an unreacted site is converted for good, if that were its only reaction. A product can fall back until its by-product leaves, or until a further step uses it up, which is assumed to take a second. Only the time that a site spends unreacted is counted, so a rate can exceed that step's. An H atom that splits off an arriving molecule on a metal is assumed not to return. The rate includes the wait for a molecule, so it can't exceed the collisions, and methods that all reach that limit may still differ on the barrier. Tunnelling, other conformers and a weakly bound molecule's free gliding are left out, so the spread isn't the whole error. These are single steps on an ideal face, and not rates of growth.", "celsius": [250, 400, 550], "pressures_Pa": {"co-reactant": 100}}, "surfaces": {"Cu(111)": {"is": "bare Cu(111)", "work_function_eV": {"r²SCAN+rVV10": 4.93}}, "SiO₂": {"is": "amorphous SiO₂ with 4.1 OH per nm²", "note": "This is one patch of 1.5 nm² of one glass, whose sites differ from each other and from other patches'. It has strained small rings, and hollows about 5 Å deep.", "slab's_band_edges_from_the_vacuum_eV": {"r²SCAN+rVV10": {"highest_filled": -8.15, "lowest_empty": -1.93}, "HSE06-D3(BJ)": {"highest_filled": -9.09, "lowest_empty": -1.75}}}}, "precursor_on_the_clean_surfaces": {"Cu(111)": {"cell": "0.88 nm², 64 atoms before the gas, 4×4 k-points and 570 eV", "whole_molecule": {"held_by": "3 bonds between its F and the face's Cu", "shortest_distances_Å": {"its F to the face's Cu": 2.2}, "its_most_stretched_bond": "Mo–F, by 6%", "bader_charge_of_the_bound_molecule_e": -0.89, "binding_energy_eV": {"r²SCAN+rVV10": -1.29, "rev-vdW-DF2": -0.53, "optB88-vdW": -0.74, "spread": "0.76 eV (59%)"}, "vibrations": "calculated", "desorption": {"log10_prefactor_per_second_at_400_C": 15.9, "log10_rate_constant_per_second": {"r²SCAN+rVV10": [4.7, 7.2, 8.8], "rev-vdW-DF2": [12.0, 12.9, "at once"], "optB88-vdW": [11.4, 12.2]}}}, "fastest_reaction_by_r²SCAN+rVV10_at_400_C": {"equation": "MoOF₄ → MoOF₃* + F*", "doubts": ["Some of these results are doubtful; see the notes after them."], "sort": "scission of its Mo–F bond", "lengths_at_its_top_Å": {"Mo–F, parting": 3.76}, "bader_charge_of_the_gas's_atoms_at_its_end_e": -1.39, "reaction_energy_eV": {"r²SCAN+rVV10": -0.81, "rev-vdW-DF2": 0.04, "optB88-vdW": -0.1, "spread": "0.85 eV (105%)"}, "vibrations": "calculated", "log10_prefactor_per_second_at_400_C": 12.7, "notes_on_the_results": {"doubts": ["By r²SCAN+rVV10 at 400 °C its product mostly falls back, so its rate rests on the assumed further step, and would be higher if that is quicker, as when its parts move apart on the metal or one of them desorbs.", "Its saddle is very loose, or another motion's.", "Its reaction energy is that of a lower form of the product, to which no way was calculated."]}}}, "SiO₂": {"cell": "1.45 nm², 101 atoms before the gas, 1×1 k-points and 570 eV", "whole_molecule": {"held_by": "1 bond between its Mo and the face's O and 1 hydrogen bond between its F and the face's H", "shortest_distances_Å": {"its Mo to the face's O": 2.35, "its F to the face's H": 1.87}, "its_most_stretched_bond": "Mo–F, by 3%", "bader_charge_of_the_bound_molecule_e": -0.07, "binding_energy_eV": {"r²SCAN+rVV10": -1.06, "rev-vdW-DF2": -0.86, "optB88-vdW": -0.98, "HSE06-D3(BJ)": -0.99, "ωB97M-V": -1.02, "spread": "0.20 eV (19%)"}, "vibrations": "calculated", "desorption": {"log10_prefactor_per_second_at_400_C": 17.1, "log10_rate_constant_per_second": {"r²SCAN+rVV10": [8.1, 10.2, 11.4], "rev-vdW-DF2": [10.1, 11.7, 12.7], "optB88-vdW": [8.9, 10.7, 11.9], "HSE06-D3(BJ)": [8.8, 10.7, 11.8], "ωB97M-V": [8.5, 10.4, 11.6], "spread": [2.0, 1.5, 1.3]}}}, "fastest_reaction_by_r²SCAN+rVV10_at_400_C": {"equation": "O–H* + MoOF₄ → O–MoOF₃* + HF", "sort": "exchange of its F with the face's O–H", "lengths_at_its_top_Å": {"O–H, parting": 1.03, "H–F, forming": 1.41, "Mo–O, forming": 2.06}, "reaction_energy_with_the_by_product_in_the_gas_eV": {"r²SCAN+rVV10": -0.51, "rev-vdW-DF2": -0.34, "optB88-vdW": -0.46, "HSE06-D3(BJ)": -0.55, "ωB97M-V": -0.55, "spread": "0.21 eV (41%)"}, "desorption_barrier_of_the_by_product_eV": {"r²SCAN+rVV10": 0.29, "rev-vdW-DF2": 0.25, "optB88-vdW": 0.25, "HSE06-D3(BJ)": 0.2, "ωB97M-V": 0.18, "spread": "0.11 eV (38%)"}, "vibrations": "calculated", "log10_prefactor_per_second_at_400_C": 12.5}, "other_reactions": [{"equation": "O–H* + MoOF₄ → O–MoF₄(OH)*", "r²SCAN+rVV10": {"reaction_energy_eV": -0.4}, "notes_on_the_results": {"doubts": ["At 400 °C its product mostly falls back."]}}, {"equation": "MoOF₄ → MoOF₃* + F*, opening one of the face's Si–O bonds", "r²SCAN+rVV10": {"reaction_energy_eV": -1.48}, "notes_on_the_results": {"doubts": ["At 400 °C its product mostly falls back."]}}]}}, "co_reactant_on_the_clean_surface": {"Cu(111)": {"cell": "0.88 nm², 64 atoms before the gas, 4×4 k-points and 510 eV", "whole_molecule": {"held_by": "no bond or hydrogen bond, going by distances", "shortest_distances_Å": {"its H to the face's Cu": 2.99}, "bader_charge_of_the_bound_molecule_e": -0.01, "binding_energy_eV": {"r²SCAN+rVV10": -0.04, "rev-vdW-DF2": -0.04, "optB88-vdW": -0.06, "spread": "0.02 eV"}, "vibrations": "calculated", "desorption": {"log10_prefactor_per_second_at_400_C": 11.2, "log10_rate_constant_per_second": {"r²SCAN+rVV10": [11.8, 11.7, 11.6], "rev-vdW-DF2": [11.9, 11.7, 11.6], "optB88-vdW": [11.7, 11.6, 11.5], "spread": [0.2, 0.1, 0.1]}}}, "fastest_reaction_by_r²SCAN+rVV10_at_400_C": {"equation": "H₂ → H* + H*", "doubts": ["Some of these results are doubtful; see the notes after them."], "sort": "scission of its H–H bond", "lengths_at_its_top_Å": {"H–H, parting": 0.91}, "bader_charge_of_the_gas's_atoms_at_its_end_e": -0.6, "barrier_eV": {"r²SCAN+rVV10": 0.37, "rev-vdW-DF2": 0.57, "optB88-vdW": 0.68, "spread": "0.31 eV (84%)"}, "top_eV": {"r²SCAN+rVV10": 0.33, "rev-vdW-DF2": 0.53, "optB88-vdW": 0.62, "spread": "0.29 eV (88%)"}, "reaction_energy_eV": {"r²SCAN+rVV10": -0.73, "rev-vdW-DF2": -0.38, "optB88-vdW": -0.28, "spread": "0.45 eV (62%)"}, "vibrations": "calculated", "log10_prefactor_per_second_at_400_C": 9.6, "notes_on_the_results": {"doubts": ["By r²SCAN+rVV10 at 400 °C its H could return within a second, so its rate holds only if that H is carried off.", "Its reaction energy is that of a lower form of the product, to which no way was calculated."]}}, "log10_rate_of_the_fastest_reaction_per_site_per_second": {"r²SCAN+rVV10": [1.4, 2.0, 2.4], "rev-vdW-DF2": [-0.6, 0.5, 1.2], "optB88-vdW": [-1.5, -0.2, 0.6], "spread": [2.9, 2.2, 1.8]}}}, "co_reactant_on_what_the_precursor_leaves_at_250_C": {"SiO₂": {"cell": "1.45 nm², 105 atoms before the gas, 1×1 k-points and 570 eV", "whole_molecule": {"held_by": "no bond or hydrogen bond, going by distances", "shortest_distances_Å": {"its H to the face's Si": 3.41}, "bader_charge_of_the_bound_molecule_e": 0.0, "binding_energy_eV": {"r²SCAN+rVV10": -0.09, "rev-vdW-DF2": -0.11, "optB88-vdW": -0.15, "HSE06-D3(BJ)": -0.12, "ωB97M-V": -0.11, "spread": "0.06 eV"}, "vibrations": "calculated", "desorption": {"log10_prefactor_per_second_at_400_C": 12.0, "log10_rate_constant_per_second": {"r²SCAN+rVV10": [12.2, 12.2, 12.1], "rev-vdW-DF2": [12.1, 12.1, 12.0], "optB88-vdW": [11.6, 11.7, 11.8], "HSE06-D3(BJ)": [11.9, 12.0, 12.0], "ωB97M-V": [12.0, 12.1, 12.0], "spread": [0.5]}}}, "fastest_reaction_by_r²SCAN+rVV10_at_400_C": {"equation": "MoOF₃* + H₂ → MoHOF₂* + HF", "sort": "transfer of its hydrogen to the fragment's F", "lengths_at_its_top_Å": {"H–H, parting": 0.94, "H–F, forming": 1.21, "Mo–H, forming": 1.88}, "barrier_eV": {"r²SCAN+rVV10": 1.71, "rev-vdW-DF2": 1.74, "optB88-vdW": 1.83, "HSE06-D3(BJ)": 1.79, "ωB97M-V": 1.84, "spread": "0.13 eV (8%)"}, "top_eV": {"r²SCAN+rVV10": 1.61, "rev-vdW-DF2": 1.63, "optB88-vdW": 1.68, "HSE06-D3(BJ)": 1.67, "ωB97M-V": 1.73, "spread": "0.12 eV (7%)"}, "reaction_energy_with_the_by_product_in_the_gas_eV": {"r²SCAN+rVV10": 1.4, "rev-vdW-DF2": 1.32, "optB88-vdW": 1.38, "HSE06-D3(BJ)": 1.09, "ωB97M-V": 1.11, "spread": "0.31 eV (22%)"}, "desorption_barrier_of_the_by_product_eV": {"r²SCAN+rVV10": 0.21, "rev-vdW-DF2": 0.08, "optB88-vdW": 0.09, "HSE06-D3(BJ)": 0.02, "ωB97M-V": 0.12, "spread": "0.19 eV (90%)"}, "vibrations": "calculated", "log10_prefactor_per_second_at_400_C": 9.5}, "log10_rate_of_the_fastest_reaction_per_site_per_second": {"r²SCAN+rVV10": [-12.6, -9.1, -6.8], "rev-vdW-DF2": [-12.8, -6.9], "optB88-vdW": [-13.3, -9.6, -7.2], "HSE06-D3(BJ)": [-13.2, -9.5, -7.2], "ωB97M-V": [-13.8, -9.9, -7.5]}, "other_reactions": [{"equation": "MoOF₃* + H₂ → MoHF₃(OH)*", "r²SCAN+rVV10": {"top_eV": 2.19, "reaction_energy_eV": 1.19}, "notes_on_the_results": {"doubts": ["At 400 °C its product mostly falls back."]}}]}}, "run_times": {"about": "Measured hours of all the calculations that this pair draws on, most of which other records share. A card is a GPU.", "programs": ["dft", "dft", "PET-MAD-S 1.6.0", "simple-dftd3 1.7"], "r²SCAN+rVV10": {"core_hours": 733.7}, "rev-vdW-DF2": {"core_hours": 32.99}, "optB88-vdW": {"core_hours": 42.92}, "HSE06-D3(BJ)": {"core_hours": 3.21, "card_hours": 0.07}, "ωB97M-V": {"core_hours": 12.84, "card_hours": 0.14}, "searches, and other runs": {"core_hours": 213.34, "card_hours": 0.13}}}